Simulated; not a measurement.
{"formula": "Ti8InBi2", "space_group": "C2/m", "property": "magnetic moments under pressure", "method": {"name": "r²SCAN, from cells of slightly less and more volume with the shape and atoms relaxed, at 0 K", "program": "dft", "known_error": "In our tests of r²SCAN on three strongly magnetic metals, the net moment's fall with pressure was within 12% of the measured one in two of them, but three times too small in YFe₂, and in 29 crystals whose d ln m/d ln V was 1 or more, another meta-GGA found no magnetic order in half, and typically differed by a factor of two in the rest."}, "notes": ["The values leave out spin–orbit coupling.", "The remaining notes are on the crystal's structure and ground state.", "r²SCAN can give a metal moments that are too large, or that the real one lacks, and can choose the wrong order."], "structure": {"cell": {"a": 14.121, "b": 4.703, "c": 7.251, "beta": 119.52}, "sites": [["Ti", "4i", 0.0863, 0, 0.4464], ["Ti", "4i", 0.18, 0, 0.8933], ["Ti", "4i", 0.3557, 0, 0.8129], ["Ti", "4i", 0.4678, 0, 0.2567], ["In", "2a", 0, 0, 0], ["Bi", "4i", 0.2915, 0, 0.3533]], "relaxed_in": "r²SCAN", "starting_structure": "a calculated one from the Alexandria database"}, "values": {"log_moment_slope_with_log_volume": 1.64, "hydrostatic_bulk_modulus_GPa": 97.7}, "ground_state": {"method": "r²SCAN", "program": "dft", "energy_above_hull_meV_per_atom": 36, "magnetic_order": "antiferromagnetic"}, "notes_on_the_results": {"notes": ["With 2% less and more volume (steps of 0.02 in ln V), and the shape and atoms relaxed, in the same magnetic order, the pressure changes by +2.04 and −1.87 GPa, which is a bulk modulus of 97.7 GPa. Each 1% of volume changes a by 0.43%, b by 0.28% and c by 0.33%, and the angles too.", "The integral of the spin density's size, which is 0.88 μB per atom, changes by −3.31% when squeezed and by +3.25% when stretched, so d ln m/d ln V is 1.64."]}, "run_times": {"this_property": ["r²SCAN relaxation in a fixed cell, 9 runs (22 atoms, 210 k-points, spin-polarised): from 63 s (2 steps) to 3.6 min (4 steps) on 16 vCPUs (Intel Xeon), summing to 20 min."]}}